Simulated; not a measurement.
{"formula": "La3Ag", "space_group": "P4/mmm", "property": "orbital make-up of the electronic states", "method": {"name": "r²SCAN, with Löwdin's projections of the states", "program": "our DFT code", "known_error": "In our tests on 61 crystals, our DFT code and VASP agreed within 0.05 eV on a centre and 1 point on a share nine times in ten, but another choice of orbitals often changes a share by 10 to 60% of itself, and typically moves a centre by 0.1 eV, or by 0.3 for an early metal's d and 0.7 for a metal's p."}, "notes": ["Our DFT code projects the states on free atoms' orbitals, made orthogonal by Löwdin's method, and our own script averages over energy, so counts and shares are approximate.", "A shell's centre is the mean energy of the middle 80% of its filled states, over all its element's atoms, and its marks are the means around their 10% and 90% points. Its count includes its share of the bonds, so a formally empty shell has one too.", "Energies are from the Fermi level, and states are counted down to −12 eV, or −17 for La 5d. A shell may have gaps between its marks, so its centre is a mean and needn't be a level. Weight in a distant band can pull a mark far out, and the centre too.", "Densities of states are of both spins, and are converged to about 5%, except beside narrow peaks and in dips. Those at the Fermi level are averaged over about 0.1 eV, so beside a steep edge they take in its tail.", "The rest of the states lies in shells that aren't named, such as most elements' outer s, or in no orbital, as between the atoms. Most metals' empty p shells aren't projected on, so their neighbours' counts and shares take in part of that weight.", "The d shell of La is wide enough to take in part of the neighbours' states, so its weight in the filled states and at the Fermi level can be too high.", "The f shell of La is empty in the free atom, so its count is mixed in from other states, and its weight in the filled states and at the Fermi level depends much on the projection."], "caution": "The crystal's structure or ground state is in some doubt; see the notes after the results.", "structure": {"cell": {"a": 3.822, "c": 8.832}, "sites": [["La", "1a", 0, 0, 0], ["La", "2h", 0.5, 0.5, 0.2871], ["Ag", "1b", 0, 0, 0.5]], "relaxed_in": "r²SCAN", "starting_structure": "a calculated one from the Alexandria database"}, "values": {"filled_shells": {"La 5d": {"electrons_per_atom": 2.3, "centre_eV": -0.96, "lower_mark_eV": -3.1, "upper_mark_eV": -0.2}, "La 4f": {"electrons_per_atom": 0.1, "centre_eV": -0.67, "lower_mark_eV": -3.3, "upper_mark_eV": -0.1}, "Ag 4d": {"electrons_per_atom": 9.7, "centre_eV": -5.01, "lower_mark_eV": -5.2, "upper_mark_eV": -4.8}}, "states_at_the_fermi_level_per_eV_per_atom": 1.34, "mean_states_per_eV_per_atom_in_ranges_from_the_fermi_level": {"−1.5 to 0 eV": 1.19, "−0.3 to 0 eV": 1.36, "0 to 0.3 eV": 1.25, "0 to 1.5 eV": 1.37}, "shares_at_the_fermi_level_percent": {"La 5d": 77, "La 4f": 8, "Ag 4d": 1, "the rest": 14}, "states_at_the_fermi_level_per_eV_per_atom_of_its_element": {"La 5d": 1.38, "La 4f": 0.14, "Ag 4d": 0.07}}, "ground_state": {"method": "r²SCAN", "program": "our DFT code", "energy_above_hull_meV_per_atom": 20, "magnetic_order": "ferromagnetic", "kind_of_order_is_decided_in_this_method": false}, "notes_on_the_results": {"notes": ["Within 1.5 eV of the Fermi level the density of states, per eV and atom and averaged over about 0.1 eV, is highest (2.30) at the upper end of that range. Within 1.5 eV of the Fermi level it is lowest (0.70) at the lower end of that range.", "The remaining notes are on the crystal's structure and ground state.", "The magnetic order is undecided, since the lowest states are too close to rank with confidence. DFT often gives a metal weak moments that the real one lacks, so this one's may not be real."]}, "run_times": {"this_property": ["Our DFT code, r²SCAN single point with density of states (4 atoms, 324 k-points, 2,312-point k-mesh for the density of states, spin-polarised): 20 s on 16 vCPUs (AMD EPYC)."]}}